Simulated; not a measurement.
{"formula": "BaCoRuO6", "space_group": "P312", "property": "dielectric response", "method": {"name": "r²SCAN+U (U = 2.3 eV on Co) finite displacements for the vibrations and the Born charges, by forces and Berry phases, and HSE06 perturbation theory for the electronic permittivity, at 0 K, in its magnetic order", "program": "dft", "known_error": "In our tests of this method on magnetic insulators in which HSE06 gave a value, most of them with a U, the electronic permittivity was typically 5% from the measured one (12 crystals, whose mean errors reached 10%), and the static one typically 7% (15, many measured at room temperature, whose mean errors reached 21%), but no tested crystal had a moment on a 4d or 5d metal."}, "notes": ["Perturbation theory here doesn't take r²SCAN with spin, so the electronic permittivity is HSE06's, on the same structure.", "The indices and the reflectance, at normal incidence, hold well below the gap and above the vibrations, and the polarisability is by Clausius and Mossotti's relation. A single permittivity is a mean over directions, and the single index and the reflectance follow from the mean electronic permittivity. The principal indices are listed lowest first, and the birefringence is their spread.", "Tensors have x along a and y in the plane of a and b, and a Born tensor is that of the atom at its site's listed position, with a row for each direction of the field.", "The listed frequencies are harmonic, at Γ and transverse, with each degenerate set given once. Stability away from Γ wasn't calculated.", "The static permittivity is for a cell that keeps its shape, so it leaves out any part from a piezoelectric strain.", "The remaining notes are on the crystal's structure and ground state.", "r²SCAN+U can choose the wrong magnetic order, or give one to a crystal that really has none."], "caution": "Some of these results are doubtful; see the notes after them.", "values": {"static_permittivity": 14.5, "electronic_permittivity": 7.17, "ionic_permittivity": 7.36, "refractive_index": 2.68, "principal_refractive_indices": [2.006, 2.956, 2.956], "birefringence": 0.95, "reflectance_below_the_gap": 0.208, "electronic_polarisability_Å3_per_formula_unit": 20.1, "static_permittivity_tensor": [[15.4, 0, 0], [0, 15.4, 0], [0, 0, 12.9]], "electronic_permittivity_tensor": [[8.74, 0, 0], [0, 8.74, 0], [0, 0, 4.03]], "born_charges_e": [{"site": "Ba", "mean": 3.02, "tensor": [[2.5, 0, 0], [0, 2.5, 0], [0, 0, 4.06]]}, {"site": "Co", "mean": 1.67, "tensor": [[2.04, 0, 0], [0, 2.04, 0], [0, 0, 0.95]]}, {"site": "Ru", "mean": 5.6, "tensor": [[6.54, 0, 0], [0, 6.54, 0], [0, 0, 3.72]]}, {"site": "O", "mean": -1.72, "tensor": [[-2.5, -0.05, -1.63], [-1.1, -1.19, -0.44], [-0.58, 0.33, -1.46]]}], "infrared_active_frequencies_cm-1": [90, 97, 219, 231, 258, 326, 378, 474, 537, 544, 556, 617, 637], "permittivity_that_each_adds": [2.14, 2.37, 0.01, 0.01, 0.22, 0.2, 0.03, 0.6, 0.2, 0.12, 0.1, 0.25, 1.1], "other_optical_frequencies_cm-1": [294, 615, 725], "highest_polar_longitudinal_frequency_cm-1": 706}, "structure": {"cell": {"a": 5.057, "c": 5.642}, "sites": [["Ba", "1a", 0, 0, 0], ["Co", "1d", "1/3", "2/3", 0.5], ["Ru", "1f", "2/3", "1/3", 0.5], ["O", "6l", 0.0024, 0.3978, 0.6873]], "relaxed_in": "r²SCAN+U (U = 2.3 eV on Co)", "starting_structure": "a calculated one from the Alexandria database"}, "ground_state": {"method": "r²SCAN+U", "program": "dft", "energy_above_hull_meV_per_atom": 45, "magnetic_order": "antiferromagnetic"}, "notes_on_the_results": {"notes": ["Of the 7.36 that the ions add to the mean permittivity, 2.37 comes from the vibration at 97 cm⁻¹ (kinetic energy 54% Ba and 33% O), 2.14 from that at 90 cm⁻¹ (65% Ba, 14% O and 13% Ru) and 1.10 from that at 637 cm⁻¹ (91% O). The polar vibrations' mean frequency, weighted by what each adds and taken over inverse squares, is 118 cm⁻¹.", "The lowest optical vibration's kinetic energy is 65% Ba, 14% O and 13% Ru, and the highest one's 100% O.", "Where the gap without exact exchange is narrow or closed, as it is here, HSE06's electronic permittivity can be far off.", "For comparison, the crystal was relaxed again and calculated wholly in PBEsol, with a U of 3.32 eV on Co and 3.5 eV on Ru. Its volume there is 1.8% smaller. Its gap on the k-mesh is then 0.22 eV. That gives a mean electronic permittivity of 13.52 and a static one of 20.6, with the lowest vibration at 89 cm⁻¹. That relaxation, and any run in PBEsol with phonons or Berry phases, count in this record's times, but not in its values.", "The remaining notes are on the crystal's structure and ground state.", "The crystal has moments on Ru, which has no U, and in our tests on such compounds the gap in r²SCAN+U was typically a third of HSE06's.", "The ground state leaves out spin–orbit coupling, which is strong on Ru, and can change or remove the moments, and with them the order and any gap."]}, "run_times": {"this_property": ["r²SCAN+U finite-difference Γ-point phonons with their ground state (18 atoms, 256 k-points, spin-polarised): 8.5 min on 16 vCPUs (AMD EPYC).", "r²SCAN+U single point with Berry-phase polarisation, 10 runs (18 atoms, 256 k-points, spin-polarised): 16 s to 1.7 min each on 16 vCPUs (AMD EPYC), summing to 11 min.", "HSE06 single point (18 atoms, 48 k-points, spin-polarised): 42 s on 16 vCPUs (AMD EPYC).", "HSE06 DFPT permittivity and Born charges with their ground state (18 atoms, 48 k-points, further k-points of its own for the field's response, spin-polarised): 5.8 min on 32 vCPUs (AMD EPYC).", "PBEsol+U single point, 13 runs (18 atoms, spin-polarised): from 10 s (32 k-points, light settings) to 32 s (256 k-points) on 4 vCPUs (AMD EPYC), summing to 3.7 min.", "PBEsol+U search for the lowest filling of the orbitals, 2 runs (18 atoms, 12 k-points, spin-polarised, light settings): 10 to 68 s each on 4 vCPUs (AMD EPYC).", "PBEsol+U relaxation (18 atoms, 108 k-points, spin-polarised, 6 steps): 14 s on 16 vCPUs (AMD EPYC).", "PBEsol+U single point with band energies, 3 runs (18 atoms, 256 k-points, spin-polarised): from 22 s (bands at 23 k-points) to 32 s (bands at 87 k-points) on 16 vCPUs (AMD EPYC), summing to 82 s.", "PBEsol+U DFPT Γ-point phonons, permittivity and Born charges with their ground state (18 atoms, 256 k-points, further k-points of its own for the field's response, spin-polarised): 5.1 min on 16 vCPUs (AMD EPYC).", "Together these used 11 vCPU-hours."]}}